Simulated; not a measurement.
{"material": "amorphous SiO₂/largely crystalline HfO₂ with an oxide layer of 50% Ra and 50% Zr", "family": "dipole layers between amorphous silica and largely crystalline hafnia", "design": {"dopant": "Zr", "codopant": "Ra", "share": 50}, "added_cations_1e14_per_cm2": {"Ra": 3.63, "Zr": 3.63}, "method": "Learned potentials made this structure. NEP89 quenched the two films, and PET-MAD relaxed them, and then, with every mass set to 25 u, melted the middle of the stack at 5000 K, held it at 3200 K for 4.5 ps, cooled it to 1400 K in 9 ps and then to 100 K, and relaxed it. r²SCAN at 500 eV (PAW, Γ point, dipole correction) then relaxed it for up to 12 steps, towards 0.12 eV/Å. Atoms tagged 0 stayed where the potentials put them, and those tagged 2 moved as one body. The undoped stacks' and crystalline oxides' values were calculated beforehand in the DFT code, with the same PAW files. A threshold shift is the vacuum step of a blank, which is the same stack with a layer of HfO₂, less this stack's.", "check_against_measurements": "This method missed its check: for six elements, differences between mean shifts were 0.32 V off, where 0.25 was allowed and predicting no change gives 0.44. That supports a large change's direction, and not its size. The other quantities are unchecked. No measured shift was compared for Ra. No measured shift was compared for Zr.", "limits": "There is no silicon channel, gate metal or fixed charge, and the layer was put at the interface by hand. The potentials have no explicit long-range electrostatics. PET-MAD's energies favour large dipoles more than r²SCAN's do, so it probably exaggerates differences between layers. The slab's free faces can set its gap. The melt's height is fixed by an assumed volume for each oxide, which the added thickness mostly repeats.", "note": "This is one small glass. Its step scatters from glass to glass by 0.6 to 1.2 V, depending on the layer, so only the mean of many is a prediction. A state's shares are as the DFT code divides it among the atoms, and another division would give other shares.", "zero_of_the_shifts": "The blank only adds HfO₂ to HfO₂, which should shift nothing, yet its vacuum step lies 0.26 ± 0.05 V from that of the stack with no layer, for an unknown cause. So the zero of these shifts is unsure by about that much, and those from the blank were mostly more negative than the measured ones.", "threshold_shift_of_all_cells_V": {"mean": -0.737, "standard_error": 0.071, "cells": 128, "mean_from_the_stack_with_no_layer": -0.472}, "r2SCAN": {"vacuum_step_hafnia_less_silica_eV": 1.047, "slab_gap_eV": 1.803, "highest_filled_state_shares": {"O": 0.96, "Si": 0.0, "Hf": 0.04, "Ra": 0.01, "Zr": 0.0}, "lowest_empty_state_shares": {"O": 0.48, "Si": 0.52, "Hf": 0.0, "Ra": 0.0, "Zr": 0.0}, "threshold_shift_V": -1.814, "largest_force_left_eV_per_angstrom": 0.115, "dopants": {"Ra": {"effective_coordination_number": 6.15, "oxygen_bond_angstrom": 2.77, "share_of_its_oxygens_on_Si": 0.27, "share_of_its_oxygens_on_Hf": 0.73}, "Zr": {"effective_coordination_number": 5.34, "oxygen_bond_angstrom": 2.069, "share_of_its_oxygens_on_Si": 0.5, "share_of_its_oxygens_on_Hf": 0.56}}, "Si_O_Si_bridges": 41, "oxygens_on_one_Si": 13, "O_O_bonds": 0}, "structure_from_the_learned_potentials": {"cell_angstrom": [10.5, 10.5, 30.0], "elements": "O Si Si O O Si Si O O Si O O O O O O Si Si O O O O O Si O O O O O Si O O Si Si Si O O O O O Si O Si O O Si O Si O O O O O O Si Si Si O Si O Si O O O O O Si Si Si O O O O O Hf O O O O O Hf O Hf O Hf O O O O Hf O O O O O Hf O Hf Hf O Hf O O Hf Hf O O O O Hf O O Hf O O Hf Hf O Hf Hf O Hf Hf O O O Hf O O O O Hf O Hf O O Hf Hf O O O O O O O O O Ra O O O O Zr O Zr O Zr O Ra O Ra Zr Ra O", "tags": "10001001011011011111001100001111101001110010110010011001110010110010011122221221212122121122222112222121121211221221121211111121211221122211111111111111111111111111", "positions_angstrom": [[2.64, 1.636, 10.406], [0.858, 0.258, 6.744], [0.683, 7.931, 6.396], [0.767, 7.976, 8.026], [0.416, 1.701, 11.711], [5.648, 7.048, 6.651], [1.409, 3.101, 6.809], [4.871, 5.919, 13.061], [6.904, 7.275, 5.599], [2.799, 2.955, 9.523], [8.031, 10.218, 14.879], [8.52, 2.298, 8.272], [6.561, 1.754, 10.195], [7.68, 10.103, 12.369], [2.857, 6.079, 8.116], [10.27, 9.801, 13.533], [8.365, 6.661, 10.708], [8.563, 6.95, 17.528], [4.891, 0.64, 13.112], [1.912, 6.871, 10.422], [10.346, 3.455, 6.551], [1.143, 9.414, 5.862], [2.285, 10.458, 12.416], [0.669, 7.379, 11.346], [4.306, 6.373, 5.995], [8.108, 4.556, 7.05], [7.948, 8.412, 7.683], [8.141, 2.042, 5.799], [8.683, 0.34, 10.044], [8.178, 1.902, 9.825], [9.886, 6.393, 11.249], [8.41, 6.065, 9.211], [4.778, 7.246, 14.12], [8.178, 8.204, 6.062], [7.729, 9.719, 10.76], [1.36, 10.481, 8.267], [1.685, 6.778, 5.868], [4.378, 2.974, 9.086], [6.456, 9.485, 9.723], [5.496, 1.531, 15.442], [8.206, 0.493, 6.352], [6.148, 6.028, 7.799], [9.738, 2.65, 12.323], [6.993, 0.261, 7.447], [8.393, 8.263, 10.728], [8.888, 0.049, 13.522], [1.627, 2.932, 8.396], [8.802, 3.104, 6.875], [0.51, 8.921, 10.593], [5.395, 8.51, 7.38], [6.852, 3.969, 9.301], [10.206, 3.922, 13.114], [2.564, 4.4, 10.25], [9.749, 0.4, 6.866], [2.838, 5.842, 6.522], [5.702, 3.116, 10.031], [5.457, 5.579, 11.575], [4.477, 6.192, 10.388], [6.639, 9.308, 8.116], [1.596, 1.596, 6.176], [1.987, 1.434, 11.886], [2.412, 4.269, 6.236], [1.064, 7.559, 12.85], [8.825, 2.869, 10.954], [9.667, 7.594, 5.873], [8.064, 9.692, 5.357], [3.0, 5.884, 9.746], [0.899, 9.18, 9.117], [7.376, 5.182, 8.367], [7.006, 6.104, 11.425], [3.358, 7.968, 13.966], [5.369, 3.948, 11.401], [4.59, 6.497, 22.831], [4.26, 8.247, 24.642], [3.112, 9.997, 24.216], [7.069, 4.747, 24.596], [2.888, 4.072, 19.287], [9.514, 8.25, 24.639], [7.112, 10.0, 22.637], [3.258, 7.804, 17.986], [0.448, 1.247, 23.11], [3.42, 0.35, 17.768], [5.705, 4.746, 23.118], [5.991, 8.189, 13.676], [3.115, 2.997, 24.214], [1.817, 4.752, 24.592], [7.384, 0.92, 17.372], [7.118, 6.491, 22.635], [10.043, 2.978, 19.476], [6.898, 10.112, 20.377], [4.588, 2.997, 22.823], [4.586, 10.0, 22.832], [9.839, 6.501, 22.826], [1.816, 1.247, 24.582], [9.513, 4.752, 24.643], [4.838, 3.006, 20.003], [4.709, 2.782, 17.933], [8.368, 6.498, 24.219], [5.703, 1.249, 23.121], [9.511, 1.243, 24.638], [8.366, 2.998, 24.224], [6.177, 8.209, 20.939], [1.862, 3.001, 22.63], [1.501, 3.002, 20.438], [8.511, 9.836, 17.02], [7.118, 2.998, 22.638], [8.487, 5.472, 16.921], [9.838, 3.001, 22.834], [5.7, 1.168, 20.889], [1.6, 0.19, 16.993], [9.832, 9.997, 22.821], [7.072, 8.247, 24.588], [1.444, 7.216, 17.333], [1.862, 9.994, 22.629], [1.867, 6.497, 22.63], [2.798, 3.73, 17.299], [6.728, 6.267, 20.348], [4.257, 1.252, 24.642], [5.33, 0.787, 17.314], [3.115, 6.496, 24.217], [5.509, 4.75, 20.961], [8.384, 2.99, 20.632], [10.051, 6.336, 20.452], [8.397, 5.059, 20.831], [3.226, 1.896, 20.466], [9.859, 7.854, 17.108], [0.453, 4.751, 23.115], [5.312, 9.549, 16.08], [1.819, 8.249, 24.586], [3.606, 3.529, 15.412], [1.864, 5.411, 16.552], [8.366, 9.997, 24.218], [7.069, 1.252, 24.597], [10.1, 10.147, 20.272], [0.738, 6.412, 18.953], [4.259, 4.743, 24.637], [0.452, 8.251, 23.111], [5.701, 8.248, 23.118], [1.477, 2.335, 17.251], [0.661, 1.192, 21.037], [0.627, 4.741, 21.088], [2.377, 0.544, 15.049], [1.526, 8.834, 15.995], [5.672, 9.678, 18.733], [8.482, 0.917, 20.806], [6.915, 3.078, 19.399], [8.44, 6.887, 19.192], [1.881, 5.047, 13.748], [10.486, 8.283, 20.998], [10.089, 0.403, 16.621], [0.946, 9.955, 18.817], [7.384, 7.986, 16.992], [3.749, 1.762, 14.32], [2.636, 2.606, 12.821], [6.045, 10.1, 14.253], [4.952, 6.712, 15.659], [1.726, 9.252, 13.957], [5.817, 6.331, 18.543], [3.183, 9.683, 20.268], [8.513, 9.614, 19.099], [9.435, 2.932, 16.914], [5.186, 7.944, 17.451], [6.152, 4.508, 16.319], [8.922, 1.664, 13.371]]}, "structure_after_r2SCAN": {"cell_angstrom": [10.5, 10.5, 30.0], "elements": "O Si Si O O Si Si O O Si O O O O O O Si Si O O O O O Si O O O O O Si O O Si Si Si O O O O O Si O Si O O Si O Si O O O O O O Si Si Si O Si O Si O O O O O Si Si Si O O O O O Hf O O O O O Hf O Hf O Hf O O O O Hf O O O O O Hf O Hf Hf O Hf O O Hf Hf O O O O Hf O O Hf O O Hf Hf O Hf Hf O Hf Hf O O O Hf O O O O Hf O Hf O O Hf Hf O O O O O O O O O Ra O O O O Zr O Zr O Zr O Ra O Ra Zr Ra O", "tags": "10001001011011011111001100001111101001110010110010011001110010110010011122221221212122121122222112222121121211221221121211111121211221122211111111111111111111111111", "positions_angstrom": [[2.662, 1.598, 10.354], [0.858, 0.258, 6.744], [0.683, 7.931, 6.396], [0.767, 7.976, 8.026], [0.424, 1.643, 11.63], [5.648, 7.048, 6.651], [1.409, 3.101, 6.809], [4.884, 5.839, 12.998], [6.904, 7.275, 5.599], [2.804, 2.944, 9.526], [8.059, 10.089, 14.795], [8.52, 2.298, 8.272], [6.552, 1.712, 10.109], [7.706, 10.124, 12.304], [2.857, 6.079, 8.116], [10.303, 9.742, 13.432], [8.388, 6.62, 10.69], [8.627, 6.787, 17.393], [4.891, 0.589, 13.016], [1.962, 6.889, 10.407], [10.346, 3.455, 6.551], [1.143, 9.414, 5.862], [2.285, 10.357, 12.298], [0.688, 7.342, 11.33], [4.306, 6.373, 5.995], [8.108, 4.556, 7.05], [7.948, 8.412, 7.683], [8.141, 2.042, 5.799], [8.676, 0.274, 9.947], [8.179, 1.843, 9.806], [9.919, 6.353, 11.161], [8.42, 6.07, 9.17], [4.816, 7.192, 14.023], [8.178, 8.204, 6.062], [7.735, 9.682, 10.735], [1.36, 10.481, 8.267], [1.685, 6.778, 5.868], [4.376, 2.978, 9.046], [6.445, 9.453, 9.714], [5.551, 1.41, 15.339], [8.206, 0.493, 6.352], [6.148, 6.028, 7.799], [9.767, 2.592, 12.289], [6.993, 0.261, 7.447], [8.375, 8.219, 10.718], [8.931, -0.006, 13.486], [1.627, 2.932, 8.396], [8.802, 3.104, 6.875], [0.488, 8.879, 10.574], [5.395, 8.51, 7.38], [6.852, 3.969, 9.301], [10.214, 3.903, 13.008], [2.566, 4.39, 10.244], [9.749, 0.4, 6.866], [2.838, 5.842, 6.522], [5.703, 3.081, 9.993], [5.486, 5.516, 11.538], [4.523, 6.135, 10.33], [6.639, 9.308, 8.116], [1.596, 1.596, 6.176], [1.996, 1.352, 11.835], [2.412, 4.269, 6.236], [1.033, 7.476, 12.839], [8.806, 2.79, 10.94], [9.667, 7.594, 5.873], [8.064, 9.692, 5.357], [3.02, 5.868, 9.746], [0.899, 9.18, 9.117], [7.376, 5.182, 8.367], [7.042, 6.018, 11.388], [3.374, 7.867, 13.856], [5.386, 3.882, 11.374], [4.66, 6.257, 22.704], [4.33, 8.006, 24.515], [3.182, 9.757, 24.089], [7.139, 4.507, 24.468], [2.976, 3.932, 19.23], [9.583, 8.01, 24.512], [7.182, 9.76, 22.509], [3.336, 7.668, 17.895], [0.518, 1.007, 22.982], [3.494, 0.18, 17.658], [5.775, 4.506, 22.99], [5.973, 8.159, 13.483], [3.185, 2.756, 24.086], [1.887, 4.512, 24.465], [7.442, 0.728, 17.292], [7.188, 6.251, 22.507], [10.101, 2.745, 19.416], [6.969, 9.898, 20.257], [4.658, 2.757, 22.696], [4.656, 9.76, 22.704], [9.909, 6.26, 22.699], [1.885, 1.007, 24.455], [9.582, 4.512, 24.515], [4.902, 2.82, 19.881], [4.757, 2.624, 17.815], [8.438, 6.257, 24.092], [5.773, 1.009, 22.994], [9.58, 1.003, 24.51], [8.436, 2.758, 24.097], [6.236, 7.987, 20.808], [1.932, 2.761, 22.502], [1.562, 2.774, 20.314], [8.594, 9.675, 16.934], [7.188, 2.758, 22.511], [8.553, 5.338, 16.738], [9.908, 2.761, 22.707], [5.766, 0.944, 20.756], [1.653, 0.077, 16.935], [9.902, 9.757, 22.694], [7.141, 8.007, 24.461], [1.513, 7.095, 17.275], [1.932, 9.754, 22.502], [1.937, 6.256, 22.502], [2.868, 3.62, 17.254], [6.792, 6.054, 20.208], [4.327, 1.012, 24.515], [5.394, 0.628, 17.219], [3.184, 6.256, 24.09], [5.578, 4.54, 20.839], [8.428, 2.758, 20.54], [10.113, 6.108, 20.338], [8.451, 4.831, 20.696], [3.299, 1.708, 20.318], [9.933, 7.702, 17.007], [0.523, 4.511, 22.988], [5.342, 9.422, 15.947], [1.889, 8.009, 24.459], [3.643, 3.43, 15.341], [1.926, 5.3, 16.492], [8.436, 9.756, 24.091], [7.138, 1.011, 24.47], [10.186, 9.907, 20.168], [0.808, 6.232, 18.854], [4.329, 4.503, 24.51], [0.522, 8.011, 22.984], [5.77, 8.008, 22.99], [1.571, 2.204, 17.262], [0.752, 0.946, 20.911], [0.687, 4.515, 20.964], [2.383, 0.468, 14.954], [1.594, 8.724, 15.899], [5.754, 9.492, 18.597], [8.555, 0.689, 20.709], [6.99, 2.853, 19.267], [8.511, 6.671, 19.058], [1.927, 4.997, 13.773], [10.56, 8.048, 20.881], [10.149, 0.267, 16.506], [0.998, 9.717, 18.682], [7.457, 7.843, 16.878], [3.771, 1.698, 14.272], [2.632, 2.514, 12.773], [6.064, 10.047, 14.16], [5.037, 6.628, 15.53], [1.77, 9.17, 13.91], [5.875, 6.154, 18.41], [3.321, 9.515, 20.154], [8.592, 9.409, 18.994], [9.48, 2.808, 16.904], [5.258, 7.776, 17.341], [6.228, 4.306, 16.122], [8.975, 1.612, 13.364]]}, "run_times": ["melt and quench of 2 cells with the learned potential PET-MAD, 64 runs (164 atoms): 1,951 to 5,797 s each on 4 vCPUs (AMD EPYC, Intel Xeon).", "r²SCAN relaxation, 128 runs (164 atoms): 260 to 1,866 s each on 16 vCPUs (AMD EPYC, Intel Xeon).", "HSE06 single point, 4 runs (164 atoms): 632 to 1,075 s each on 16 vCPUs (AMD EPYC, Intel Xeon)."]}